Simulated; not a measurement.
{"formula": "Ba2InSbSe5", "space_group": "Cmc2_1", "property": "the gap in a hybrid that is tuned to an exact condition in this crystal", "method": {"name": "an optimally tuned hybrid, starting from the crystal as relaxed in r²SCAN+rVV10", "program": "Our DFT code; Quantum ESPRESSO 7.5 and the patched development version 8.0dev_s227 for the tuning; Wannier90 4.0.3", "run_in": "an optimally tuned hybrid with spin–orbit coupling", "in_general": "It is a PBE-based variant of Wing et al.'s hybrid (arXiv:2012.03278). Exact exchange has a share 1/ε∞ at long range. At short range it is tuned until removing an electron from a valence Wannier function costs its level's depth. Elements beyond Ni bring spin–orbit coupling. On 16 simple solids' measured cells, ours missed measured gaps by 0.13 eV on average, 0.4 at worst, allowing for omitted zero-point motion. Quantum ESPRESSO gives the energies, Wannier90 the function, pydefect the images' term and our DFT code the bands. Our own scripts find the share and the function's level and spread, and take spin–orbit coupling and off-mesh edges from a simpler hybrid.", "caveats": ["With r²SCAN's permittivity in place of a hybrid's, this version's gaps lay 0.1 eV under the published method's on average in 16 solids, and 0.3 eV under at most."]}, "notes": ["The crystal as relaxed in r²SCAN+rVV10 was calculated, with no atom moved, in a hybrid based on PBE whose share of exact exchange changes smoothly with the distance between electrons, from one value to another, and is half-way at 1.3 Å. That distance, set by a range parameter of 0.2 per bohr, is held fixed. Quantum ESPRESSO and Wannier90 tuned the share, and our DFT code gave the bands."], "structure": {"cell": {"a": 4.304, "b": 19.022, "c": 13.157}, "sites": [["Ba", "4a", 0, 0.1134, 0], ["Ba", "4a", 0, 0.1297, 0.3788], ["In", "4a", 0, 0.4393, 0.2418], ["Sb", "4a", 0, 0.218, 0.6658], ["Se", "4a", 0, 0.0439, 0.6306], ["Se", "4a", 0, 0.2836, 0.0252], ["Se", "4a", 0, 0.3104, 0.3213], ["Se", "4a", 0, 0.3545, 0.687], ["Se", "4a", 0, 0.4963, 0.9121]], "relaxed_in": "r²SCAN+rVV10", "starting_structure": "a measured one from the Crystallography Open Database"}, "values": {"band_gap_by_the_optimally_tuned_hybrid_in_eV": 1.68, "excess_of_the_least_direct_gap_over_the_band_gap_by_the_optimally_tuned_hybrid_in_eV": 0.53, "tuned_share_of_exact_exchange_at_short_range_in_%": 26.8, "spread_of_the_Wannier_function_that_it's_tuned_on_in_Å²": 2.79}, "notes_on_the_results": {"notes": ["At long range the share is 13.1%, the inverse of the electronic permittivity, which by perturbation theory in r²SCAN is 7.64, the mean of the principal values 6.88, 7.12 and 8.92.", "The share at short range was tuned on a Wannier function of the topmost isolated valence bands (14 per formula unit). Of the functions nearest to Se, which make up 98% of the levels near the valence top, it had the highest mean level in a first trial. Its centre is at Se, and its spread is 2.79 Å².", "In exact theory, taking an electron out of the highest filled level costs just that level's depth. A solid's bands are too spread out to show whether a hybrid obeys this, so it is asked of the function. In a cell of 54 atoms, with 0.23 eV added for the hole's periodic images, taking the electron out cost 0.03 eV more than the depth at a share of 25%, and 0.04 eV less than the depth at a share of 29%. A straight line through those gives the tuned share, 26.8%. An error of a tenth in the images' term would move that by 1.2 points.", "Band gap in the tuned hybrid, with spin–orbit coupling: 1.68 eV, indirect, from a point near k = (0.27, 0.95, 0.01) to Γ. The least direct gap is 2.21 eV, at Γ. Without the coupling the band gap is 1.71 eV. The change that the coupling makes was found on a coarser k-mesh. Here k is in the reciprocal axes of the conventional cell."]}, "run_times": {"this_calculation": ["Our DFT code, r²SCAN DFPT permittivity and Born charges with their ground state (18 atoms, 40 k-points, further k-points of its own for the field's response): 2.2 min on 16 vCPUs (AMD EPYC).", "pydefect, image-charge correction: 2 s on 4 vCPUs (AMD EPYC).", "Our DFT code, PBE-based global hybrid single point with band energies (18 atoms, 40 k-points, bands at 5 k-points): 7.2 min on 32 vCPUs (Intel Xeon).", "Our DFT code, PBE-based global hybrid single point with band energies (18 atoms, 10 k-points, bands at 6 k-points): 2.3 min on 16 vCPUs (AMD EPYC).", "Our DFT code, range-separated hybrid single point (18 atoms, 40 k-points): 6.0 min on 32 vCPUs (Intel Xeon).", "Our DFT code, range-separated hybrid single point (18 atoms, 10 k-points): 81 s on 16 vCPUs (AMD EPYC).", "Our DFT code, r²SCAN+SOC single point with band energies (18 atoms, 10 k-points, with a search for the band edges over many further k-points): 36 s on 16 vCPUs (Intel Xeon).", "Our DFT code, PBE-based global hybrid+SOC single point with band energies (18 atoms, 10 k-points, bands at 1 k-point): 12 min on 32 vCPUs (AMD EPYC)."]}}